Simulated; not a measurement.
{"formula": "MnAlPaO5", "space_group": "C2/c", "property": "refractive index and optical absorption", "method": {"name": "r²SCAN+U by independent particles, moved to HSE06's gap, without excitons, local fields, phonons or spin–orbit coupling", "program": "dft", "known_error": "We have no test on magnets, and in our tests on 54 other crystals with direct gaps over 1.2 eV, it missed the refractive index measured below the gap by 3% on average."}, "notes": ["In a magnet one shift for all transitions is crude, and those within an ion's own shell, which colour many such crystals, are missing. If p, d or f levels of Pa form a band edge, spin–orbit coupling mixes them, which can brighten a weak or forbidden transition, though not one that parity forbids, and can shrink the spread between polarisations. r²SCAN+U misplaces the f levels of Pa, so the transitions from or to them are unreliable.", "Spin–orbit coupling, which is left out, narrows the band gap by an estimated 0.18 eV, and may move the onsets by as much.", "The onsets share the error of HSE06's gap. In our tests on 44 magnetic insulators of 3d metals, HSE06 missed the measured gap, mostly an edge of absorption, by 0.7 eV on average, and was usually too wide.", "Coordinates of k are in the reciprocal axes of the conventional cell.", "The remaining notes are on the crystal's structure and ground state.", "Few compounds of Pa have been made, so a missing competing phase is likelier than usual.", "In our tests on oxides of divalent Mn or Ni, the gap in r²SCAN with a U was mostly too narrow, by up to 1.8 eV.", "With spin–orbit coupling a gap in r²SCAN+U is usually too narrow, so it needn't be nearer the real one than the gap without.", "r²SCAN+U can choose the wrong magnetic order, or give one to a crystal that really has none."], "structure": {"cell": {"a": 5.859, "b": 9.229, "c": 6.75, "beta": 100.32}, "sites": [["Mn", "4e", 0, 0.3264, 0.25], ["Al", "4a", 0, 0, 0], ["Pa", "4e", 0, 0.6645, 0.25], ["O", "4e", 0, 0.9041, 0.25], ["O", "8f", 0.1499, 0.1668, 0.1146], ["O", "8f", 0.184, 0.4164, 0.4982]], "relaxed_in": "r²SCAN+U (U = 1.7 eV on Mn)", "starting_structure": "a calculated one from the Alexandria database"}, "values": {"refractive_index_at_long_wavelengths": 2.17, "electronic_permittivity": 4.7, "refractive_index_at_589_nm": 2.25, "refractive_index_at_589_nm_by_polarisation": {"along b": 2.21, "at 18° from c": 2.24, "at 28° from a": 2.29}, "birefringence_at_long_wavelengths": 0.084, "birefringence_at_589_nm": 0.08, "abbe_number": 18, "onset_of_direct_absorption_at_1_per_μm_eV": 3.46, "onset_above_band_gap_eV": 0.13, "onset_of_direct_absorption_at_10_per_μm_eV": 3.6, "direct_absorption_at_589_nm_per_μm": 0, "efficiency_of_an_ideal_solar_cell_0.5_μm_thick_by_direct_absorption_percent": 1.4}, "ground_state": {"method": "r²SCAN+U", "program": "dft", "energy_above_hull_meV_per_atom": 272, "magnetic_order": "antiferromagnetic"}, "notes_on_the_results": {"notes": ["Every transition is moved up by 1.26 eV, which makes the least direct gap 3.42 eV, as in HSE06. The band gap in HSE06 is 3.32 eV, and without phonons nothing is absorbed between the two.", "The transition across r²SCAN+U's least direct gap, at a point near k = (0.33, 0, 0.06), is weak: its Kane energy 2|p|²/m is 0.05 eV, as a mean over polarisations. That is summed over the 2 transitions within about 0.03 eV of the lowest. No transition at that point up to 3.0 eV higher has a mean Kane energy of 1 eV.", "Some polarisation reaches 1 per μm at 3.43 eV, and at 3.55 eV all of them do, a spread of 0.12 eV. The first polarisation lies along b and the last at 22° from a, 90° apart.", "Up to 10 eV, the mean ε₂, smoothed by 0.1 eV, has peaks of 3.2 at 4.8 eV and 3.6 at 7.7 eV."]}, "run_times": {"this_property": ["HSE06 single point with band energies (16 atoms, 45 k-points, bands at 8 k-points, spin-polarised): 5.1 min on 16 vCPUs (Intel Xeon).", "r²SCAN+U single point with independent-particle optics, 2 runs (16 atoms, 245 k-points, spin-polarised): 80 s (1 k-point for the optics, 56 empty bands) and 9.9 min (77 empty bands, k·p interpolation between the k-points) on 16 vCPUs (Intel Xeon).", "Together these used 4.4 vCPU-hours."]}}